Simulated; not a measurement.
{"material": "amorphous Al₄₆Hf₃₅Si₁₉ oxide", "family": "amorphous high-κ oxides", "design": {"base": "Al", "second": "Hf", "second_percent": 35, "third": "Si", "third_percent": 19, "fourth": null, "fourth_percent": 0, "nitrogen": 0}, "nominal_atomic_percent": {"Al": 16.61, "Hf": 12.64, "O": 63.9, "Si": 6.86}, "method": "One cell of this glass, which learned potentials quenched from the melt and DFT then relaxed. One cell's values scatter about the glass's. Springs kept the hot anions from pairing. So fast a quench leaves more disorder than a real glass has, and the composition may really crystallise or unmix. VASP then calculated the cells in r²SCAN+rVV10 at one k-point, without spin. A cell counts as relaxed if no force is over 0.15 eV/Å. A learned potential proposes how the ions follow a strain or a field, and directions in which it slides are pinned. That can leave one cell's modulus a fifth too high. The moduli are Voigt's averages, an upper bound. Neighbours are counted within 1.32 times the cation's usual distance to its three nearest anions, and their means are over the cations. The mean bond length averages each kind of bond's median. The formation energy is from the elements' crystals and molecules, whose runs had their own cutoff and k-meshes, with no correction. The electrons' responses are plain r²SCAN's. The spectrum is of independent electrons on a finer mesh, with the empty bands raised by HSE06's shift. Tauc's line is fitted where α is 30,000 to 200,000 per cm, and no gap is given where it ends well below the cells' lowest transitions. The index is at 633 nm, from ε∞ in a finite field, with that spectrum's dispersion.", "check_against_measurements": {"summary": "Against measurements on dense films and bulk glasses of oxides and oxynitrides, this method's mean error, and its root-mean-square error in a change, were: density 1% low and 5% (45 cases); Young's modulus 18% low and 21% (29 cases); index 1% high and 3% (34 cases); dielectric constant κ 3% low and 37% (76 cases); Tauc gap 13% low and 23% (31 cases, and 1 with no value). Over amorphous materials of all sorts, they were 1% high and 2% for 50 bond lengths, and 1% high and 13% for 53 coordination numbers. No formation energy or thermal conductivity was compared.", "properties": {"density": {"bar": "met", "least_change_taken_as_resolved": "12%"}, "Young's modulus": {"bar": "missed, with an error in a change of 21% (23% among films), against a bar of 11% and 64% for predicting no change", "least_change_taken_as_resolved": "26%"}, "refractive index": {"bar": "missed, with an error in a change of 4.1% among films, against a bar of 3.5% and 19% for predicting no change", "least_change_taken_as_resolved": "7%"}, "dielectric constant κ": {"bar": "missed, with an error in a change of 37% (45% among films), against a bar of 15% and 90% for predicting no change", "least_change_taken_as_resolved": "57%"}, "Tauc gap": {"bar": "missed, with an error in a change of 23%, against a bar of 9% and 39% for predicting no change", "least_change_taken_as_resolved": "26%"}, "mean bond length": {"bar": "missed, with an error in a change of 2.7% among films, against a bar of 2% and 22% for predicting no change", "least_change_taken_as_resolved": "4%"}, "mean coordination number": {"bar": "missed, with an error in a change of 13% (15% among films), against a bar of 10% and 69% for predicting no change", "least_change_taken_as_resolved": "17%"}}}, "atoms_in_the_cell": {"Al": 16, "Hf": 13, "O": 64, "Si": 7}, "density_g_per_cm3": 5.691, "youngs_modulus_gpa": 161.637, "mean_coordination": 5.194, "mean_bond_length_angstrom": 1.917, "formation_energy_ev_per_atom": -3.353, "static_dielectric_constant": 10.939, "refractive_index": 1.824, "tauc_gap_ev": 6.057, "bulk_modulus_gpa": 129.456, "shear_modulus_gpa": 62.558, "electronic_dielectric_constant": 3.261, "hse06_gap_between_levels_at_gamma_ev": 5.955, "failures": [], "structure_from_the_learned_potential": {"cubic_cell_side_angstrom": 10.521, "positions_angstrom": {"Al": [[7.406, 2.138, 9.615], [10.335, 4.85, 9.963], [4.38, 5.397, 10.306], [5.124, 1.125, 7.832], [8.146, 6.257, 6.323], [3.875, 9.045, 7.191], [6.259, 9.962, 5.813], [5.61, 4.537, 7.621], [3.406, 6.135, 7.268], [1.177, 0.641, 3.279], [6.199, 2.417, 2.373], [2.85, 7.003, 1.975], [9.997, 1.943, 8.528], [1.462, 0.155, 7.583], [8.585, 0.505, 4.209], [5.807, 7.437, 0.651]], "Hf": [[6.669, 9.756, 2.374], [1.683, 8.109, 5.046], [0.611, 5.1, 7.134], [10.17, 3.165, 4.636], [9.4, 9.428, 7.073], [2.74, 2.969, 8.745], [7.606, 5.925, 3.075], [10.204, 8.421, 2.296], [2.654, 3.382, 1.83], [5.11, 4.161, 4.586], [1.543, 7.965, 9.582], [0.395, 5.342, 2.518], [4.674, 0.091, 0.013]], "O": [[4.635, 5.648, 8.641], [7.913, 6.769, 4.719], [6.052, 5.457, 0.603], [7.616, 10.182, 0.718], [0.432, 6.28, 9.065], [4.487, 0.071, 6.049], [3.104, 7.715, 8.306], [6.583, 3.711, 6.264], [5.774, 8.972, 4.304], [6.646, 3.867, 9.088], [6.076, 1.051, 9.371], [1.834, 6.43, 6.248], [6.741, 3.973, 3.334], [2.48, 0.989, 4.326], [6.467, 7.678, 9.562], [1.073, 9.439, 3.352], [5.171, 9.052, 1.061], [7.098, 2.981, 0.784], [1.197, 1.232, 9.279], [0.924, 3.522, 6.022], [3.24, 1.654, 0.046], [3.324, 4.058, 10.499], [8.323, 7.689, 7.431], [9.09, 1.415, 10.051], [8.65, 4.97, 10.387], [4.082, 10.334, 8.504], [6.499, 1.118, 6.699], [6.643, 6.109, 7.301], [8.53, 9.781, 8.848], [4.442, 3.215, 2.699], [8.504, 2.145, 5.333], [9.33, 4.603, 3.537], [10.435, 8.409, 5.781], [2.502, 9.74, 0.086], [10.179, 9.535, 0.52], [4.024, 6.875, 0.643], [0.168, 3.588, 8.722], [2.605, 5.318, 2.415], [0.659, 9.245, 8.416], [9.306, 6.609, 1.999], [0.73, 4.33, 0.801], [1.348, 7.421, 1.089], [3.44, 7.896, 3.393], [1.407, 1.284, 1.621], [7.089, 1.065, 3.391], [8.299, 2.387, 7.965], [5.384, 6.207, 3.962], [4.561, 2.816, 8.037], [3.988, 7.736, 5.832], [5.42, 0.946, 1.651], [0.788, 6.981, 3.59], [5.908, 8.789, 7.204], [1.144, 3.456, 3.256], [10.168, 1.243, 3.851], [10.359, 0.808, 7.171], [4.318, 2.504, 5.274], [4.426, 5.064, 6.245], [6.844, 7.575, 2.075], [8.052, 10.017, 5.626], [2.532, 1.536, 7.034], [2.267, 9.56, 6.446], [2.445, 4.718, 8.012], [8.692, 9.532, 3.091], [9.29, 4.998, 6.427]], "Si": [[8.903, 10.262, 10.316], [7.164, 4.451, 10.508], [3.372, 1.268, 5.597], [1.882, 0.7, 0.185], [6.762, 7.613, 8.017], [4.747, 7.655, 4.364], [7.499, 2.4, 6.538]]}}, "structure_relaxed_by_dft": {"cubic_cell_side_angstrom": 10.505, "positions_angstrom": {"Al": [[7.39, 2.128, 9.608], [10.334, 4.834, 9.934], [4.379, 5.384, 10.288], [5.098, 1.13, 7.819], [8.144, 6.235, 6.309], [3.87, 9.034, 7.181], [6.252, 9.954, 5.811], [5.593, 4.525, 7.603], [3.407, 6.129, 7.258], [1.169, 0.641, 3.281], [6.186, 2.418, 2.377], [2.846, 6.99, 1.97], [9.98, 1.931, 8.512], [1.463, 0.153, 7.571], [8.569, 0.525, 4.206], [5.804, 7.429, 0.654]], "Hf": [[6.647, 9.746, 2.38], [1.692, 8.094, 5.031], [0.626, 5.091, 7.108], [10.146, 3.182, 4.64], [9.391, 9.408, 7.056], [2.716, 2.964, 8.742], [7.598, 5.917, 3.075], [10.176, 8.409, 2.308], [2.637, 3.368, 1.824], [5.097, 4.158, 4.572], [1.55, 7.945, 9.572], [0.39, 5.335, 2.5], [4.66, 0.093, 0.02]], "O": [[4.635, 5.648, 8.626], [7.906, 6.778, 4.715], [6.048, 5.453, 0.61], [7.592, 10.172, 0.716], [0.434, 6.269, 9.042], [4.48, 0.07, 6.05], [3.1, 7.706, 8.288], [6.574, 3.712, 6.253], [5.762, 8.971, 4.301], [6.629, 3.858, 9.074], [6.053, 1.049, 9.355], [1.846, 6.413, 6.225], [6.729, 3.971, 3.327], [2.492, 0.995, 4.298], [6.478, 7.661, 9.557], [1.074, 9.422, 3.352], [5.149, 9.034, 1.069], [7.085, 2.971, 0.786], [1.188, 1.219, 9.264], [0.962, 3.517, 6.002], [3.219, 1.651, 0.056], [3.32, 4.051, 10.483], [8.325, 7.666, 7.419], [9.077, 1.409, 10.036], [8.651, 4.946, 10.365], [4.05, 10.325, 8.493], [6.482, 1.122, 6.696], [6.641, 6.089, 7.287], [8.524, 9.749, 8.837], [4.434, 3.212, 2.692], [8.487, 2.147, 5.323], [9.297, 4.604, 3.52], [10.421, 8.367, 5.777], [2.494, 9.712, 0.09], [10.169, 9.532, 0.533], [4.016, 6.861, 0.637], [0.19, 3.569, 8.696], [2.599, 5.306, 2.413], [0.666, 9.224, 8.402], [9.286, 6.603, 1.98], [0.75, 4.31, 0.785], [1.339, 7.396, 1.092], [3.429, 7.883, 3.389], [1.39, 1.279, 1.625], [7.068, 1.077, 3.391], [8.288, 2.388, 7.962], [5.384, 6.208, 3.949], [4.542, 2.826, 8.029], [3.989, 7.726, 5.828], [5.4, 0.948, 1.654], [0.78, 6.967, 3.587], [5.902, 8.775, 7.197], [1.126, 3.459, 3.251], [10.158, 1.246, 3.868], [10.341, 0.805, 7.154], [4.332, 2.491, 5.266], [4.413, 5.059, 6.227], [6.839, 7.579, 2.076], [8.042, 10.013, 5.621], [2.531, 1.537, 7.024], [2.261, 9.55, 6.424], [2.443, 4.722, 8.01], [8.672, 9.534, 3.09], [9.286, 4.961, 6.376]], "Si": [[8.885, 10.246, 10.307], [7.157, 4.442, 10.492], [3.369, 1.267, 5.584], [1.86, 0.686, 0.19], [6.76, 7.596, 8.008], [4.743, 7.65, 4.357], [7.487, 2.4, 6.533]]}}, "run_times": ["melt and quench on the learned potential PET-MAD-S 1.6 (with VASP's single points, to correct its pressure), 6 runs (97 to 102 atoms): 4,460 to 7,865 s each on 4 vCPUs (AMD EPYC).", "r²SCAN+rVV10 relaxation in VASP, 6 runs (97 to 102 atoms): 240 to 685 s each on 16 vCPUs (AMD EPYC, Intel Xeon).", "r²SCAN response to a field in VASP, 4 runs (97 to 102 atoms): 1,081 to 1,826 s each on 16 vCPUs (AMD EPYC).", "r²SCAN+rVV10 force constants in VASP, 4 runs (97 to 102 atoms): 474 to 923 s each on 16 vCPUs (AMD EPYC, Intel Xeon).", "r²SCAN+rVV10 elastic constants in VASP, 6 runs (97 to 102 atoms): 848 to 1,227 s each on 16 vCPUs (AMD EPYC, Intel Xeon).", "HSE06 levels in VASP, 4 runs (97 to 102 atoms): 127 to 282 s each on 16 vCPUs (AMD EPYC, Intel Xeon).", "r²SCAN optical spectrum in VASP, 4 runs (97 to 102 atoms): 406 to 984 s each on 16 vCPUs (AMD EPYC, Intel Xeon)."]}